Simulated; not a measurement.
{"formula": "PtCu2Au3", "space_group": "C2/m", "property": "Bader charges", "method": {"name": "r²SCAN, with Bader's analysis of the density", "program": "our DFT code", "known_error": "In our tests on over 100 crystals, our DFT code's and VASP's mean charges of an element differed by 0.01 e in the median, and by about 0.3 e at most, in perchlorates, where our DFT code's match a calculation with all the electrons."}, "notes": ["Sites are numbered by element in the order of the structure's list, and are given only where an element's atoms differ by 0.05 e or more.", "A Bader charge is not an oxidation state: in a salt it's usually smaller, and in an alloy it also counts how the atoms share the space.", "Our own script averages the atoms' charges, and gives any maximum of the density on a bond between two like atoms of a non-metal or metalloid to those atoms.", "Electrons between the atoms, as in an electride, count as an atom's unless the density has a maximum there.", "The values leave out spin–orbit coupling."], "caution": "The crystal's structure or ground state is in some doubt; see the notes after the results.", "structure": {"cell": {"a": 12.092, "b": 3.982, "c": 8.548, "beta": 117.19}, "sites": [["Pt", "4i", 0.1235, 0, 0.1005], ["Cu", "4i", 0.2221, 0, 0.8911], ["Cu", "4i", 0.4578, 0, 0.114], ["Au", "4i", 0.0313, 0, 0.3511], ["Au", "4i", 0.2963, 0, 0.6372], ["Au", "4i", 0.3711, 0, 0.3553]], "relaxed_in": "r²SCAN", "starting_structure": "a calculated one from the Alexandria database"}, "values": {"mean_charges_e": {"Pt": -0.41, "Cu": 0.36, "Au": -0.1}, "charges_of_unlike_sites_e": {"Au1": -0.11, "Au2": -0.07, "Au3": -0.12}, "mean_basin_volumes_Å3": {"Pt": 17.5, "Cu": 10.9, "Au": 17.4}}, "ground_state": {"method": "r²SCAN", "program": "our DFT code", "energy_above_hull_meV_per_atom": 38, "magnetic_order": "none"}, "notes_on_the_results": {"notes": ["The remaining notes are on the crystal's structure and ground state.", "The crystal's relaxation moved far from the starting structure.", "The crystal's relaxation began in space group P-1 with 12 atoms in the primitive cell, and ended within 0.03 Å of the higher symmetry of space group C2/m."]}, "run_times": {"this_property": ["Our DFT code, r²SCAN single point with Bader charges (12 atoms, 528 k-points): 71 s on 16 vCPUs (Intel Xeon)."]}}